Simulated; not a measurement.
{"formula": "Li2RaZn2Ge2", "space_group": "R-3m", "property": "band gap", "method": {"name": "HSE06, without phonons or spin–orbit coupling", "program": "dft", "known_error": "In our tests HSE06 closed several narrow gaps, of up to 0.3 eV, and an optical one of 0.75 eV. A zero can also be false where the real crystal has a lower symmetry."}, "notes": ["The remaining notes are on the crystal's structure and ground state.", "Nearly all the compounds of Ra from which the hull is built are copies of like elements' compounds, so a missing competing phase is likelier than usual."], "values": {"band_gap_eV": 0.0, "band_gap_with_spin_orbit_eV": null}, "structure": {"cell": {"a": 4.361, "c": 27.192}, "sites": [["Li", "6c", 0, 0, 0.1413], ["Ra", "3a", 0, 0, 0], ["Zn", "6c", 0, 0, 0.4361], ["Ge", "6c", 0, 0, 0.2417]], "relaxed_in": "r²SCAN", "starting_structure": "a guess, made by putting other elements into another crystal's structure, with its cell estimated from like compounds, by learned potentials and a fit to DFT's volumes"}, "ground_state": {"method": "r²SCAN", "program": "dft", "energy_above_hull_meV_per_atom": 0, "band_gap_eV": 0.0, "band_gap_with_spin_orbit_eV": 0.0, "magnetic_order": "none"}, "notes_on_the_results": {"notes": ["HSE06 with spin–orbit coupling wasn't run, since so plain a metal would have no gap with it either."]}, "run_times": {"this_property": ["HSE06 single point with band energies (7 atoms, 100 k-points, bands at 3 k-points): 20 s on 16 vCPUs (Intel Xeon)."]}}